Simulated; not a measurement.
{"formula": "CaLa3Ti4O12", "space_group": "Pm", "property": "a calculation that gave no result", "of": {"calculation": "an absorption spectrum", "settings": {"gap": "HSE06", "wavelength": 589, "thickness": 500}}, "method": {"name": "an absorption spectrum, for the crystal as relaxed in r²SCAN+U (U = 1.4 eV on Ti)", "program": "dft"}, "notes": ["Those differ slightly, which adds to the error of any difference between the runs, and can by itself fail a check.", "The remaining notes are on the crystal's structure and ground state.", "r²SCAN+U can choose the wrong magnetic order, or give one to a crystal that really has none.", "A U can give moments to a compound with one d electron that really has none, as it does the metal SrVO₃, and VO₂, whose ions really pair."], "structure": {"cell": {"a": 5.592, "b": 7.818, "c": 5.597, "beta": 90.84}, "sites": [["Ca", "1a", 0.0081, 0, 0.0062], ["La", "1a", 0.489, 0, 0.5035], ["La", "1b", 0.4983, 0.5, 0.4173], ["La", "1b", 0.9847, 0.5, 0.9208], ["Ti", "2c", 0.4943, 0.2453, 0.9602], ["Ti", "2c", 0.9935, 0.2445, 0.4598], ["O", "1a", 0.5824, 0, 0.9581], ["O", "1a", 0.92, 0, 0.43], ["O", "1b", 0.071, 0.5, 0.48], ["O", "1b", 0.4185, 0.5, 0.9604], ["O", "2c", 0.1968, 0.2042, 0.7459], ["O", "2c", 0.2834, 0.2123, 0.2528], ["O", "2c", 0.7063, 0.2905, 0.6684], ["O", "2c", 0.786, 0.2957, 0.1793]], "relaxed_in": "r²SCAN+U (U = 1.4 eV on Ti)", "starting_structure": "a guess, made by putting other elements into another crystal's structure, and relaxing or resizing it with learned potentials"}, "ground_state": {"method": "r²SCAN+U", "program": "dft", "energy_above_hull_meV_per_atom": 4, "magnetic_order": "antiferromagnetic"}, "notes_on_the_results": {"notes": ["It was stopped before it finished."]}, "run_times": {"this_calculation": ["HSE06 single point with band energies, 4 runs (40 atoms, 3×3×3 k-mesh, spin-polarised): from 2.5 min (bands at 7 k-points) to 3.9 min (bands at 18 k-points) on 32 vCPUs (AMD EPYC), summing to 13 min.", "PBEsol+U single point (40 atoms, 8 k-points, spin-polarised): 57 s on 4 vCPUs (AMD EPYC).", "PBEsol+U search for the lowest filling of the orbitals (40 atoms, 8 k-points, spin-polarised, light settings): 13 min on 4 vCPUs (AMD EPYC).", "PBEsol+U single point (40 atoms, 8 k-points, spin-polarised): 40 s on 4 vCPUs (AMD EPYC).", "HSE06 single point with band energies (40 atoms, 3×3×3 k-mesh, bands at 7 k-points, spin-polarised): 44 min on 32 vCPUs (AMD EPYC).", "r²SCAN+U single point with independent-particle optics, unfinished (40 atoms, 200 k-points, 232 empty bands, spin-polarised): 5.0 h on 16 vCPUs (AMD EPYC).", "Together these used 111 vCPU-hours."]}}